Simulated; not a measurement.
{"formula": "CsRb2LaCl6", "space_group": "R3", "property": "relaxed structure and formation energy", "method": {"name": "r²SCAN+rVV10", "program": "dft"}, "notes": ["A learned potential took the relaxation's first steps, and DFT finished it. No distortion of lower symmetry was looked for, except any that an order of spins or orbitals brings, so the crystal may be unstable against one.", "The hull is built from a list of measured and predicted phases of these elements, in the same method. Most of those were relaxed by a learned potential and then loosely by DFT, which in a few left the potential's cell as it was.", "A label such as Rb1 counts that element's sites, in the structure's order.", "The formation energy is relative to bcc Cs, bcc Rb, double hcp La and Cl₂ molecules.", "Our list of phases has no other structure of this formula, so none was compared.", "The gap of a halide in r²SCAN+rVV10 is typically 25 to 35% too narrow, by our tests."], "structure": {"cell": {"a": 8.137, "c": 20.221}, "sites": [["Cs", "3a", 0, 0, 0], ["Rb", "3a", 0, 0, 0.2143], ["Rb", "3a", 0, 0, 0.7287], ["La", "3a", 0, 0, 0.514], ["Cl", "9b", -0.0076, 0.7325, 0.6028], ["Cl", "9b", 0.057, 0.3498, 0.1122]], "relaxed_in": "r²SCAN+rVV10", "before_relaxation": {"source": "a calculated one from the Alexandria database", "space_group": "R3", "cell": {"a": 8.202, "c": 21.317}, "sites": [["Cs", "3a", 0, 0, 0], ["Rb", "3a", 0, 0, 0.2098], ["Rb", "3a", 0, 0, 0.7203], ["La", "3a", 0, 0, 0.5113], ["Cl", "9b", 0.001, 0.737, 0.5958], ["Cl", "9b", 0.0591, 0.355, 0.1111]]}}, "values": {"formation_energy_eV_per_atom": -2.494, "energy_above_hull_meV_per_atom": 77, "cohesive_energy_eV_per_atom": 3.95, "band_gap_eV": 5.34, "gap_is_direct": true, "least_direct_gap_eV": 5.34, "density_g_per_cm3": 2.82, "volume_Å3_per_atom": 38.65, "magnetic_order": "none", "dimensions_of_bonding": 3, "is_polar": true, "nearest_neighbours_Å": {"La–Cl": 2.8, "Rb–Cl": 3.19, "Cs–Cl": 3.34}, "neighbours": {"Cs": "6 Cl (3 at 3.34 and 3 at 3.48 Å) [CsCl₆ octahedron, angles 82 to 106°]", "Rb1": "6 Cl (3 at 3.19 and 3 at 3.36 Å)", "Rb2": "6 Cl (3 at 3.27 and 3 at 3.33 Å)", "La": "6 Cl at 2.80 Å [LaCl₆ octahedron, angles 83 to 98°]", "Cl1": "1 La at 2.80 Å, 2 Rb at 3.19 and 3.33 Å and 1 Cs at 3.34 Å", "Cl2": "1 La at 2.80 Å, 2 Rb at 3.27 and 3.36 Å and 1 Cs at 3.48 Å"}, "lowest_mixture_of_other_formulas": [{"formula": "Rb2LaCl5", "space_group": "Pnma", "share_of_atoms": 0.8, "formation_energy_eV_per_atom": -2.628, "structure_is_from": "the Materials Project"}, {"formula": "CsCl", "space_group": "Pm-3m", "share_of_atoms": 0.2, "formation_energy_eV_per_atom": -2.341, "structure_is_from": "the Materials Project"}], "energy_above_that_mixture_meV_per_atom": 77}, "notes_on_the_results": {"notes": ["No moments survive from a start with parallel spins.", "The band gap is direct, at a point near k = (0.6, −0.47, 0.27). The conduction bands are as low at the zone-boundary point k = (0.5, 0, 0.5), to within 0.01 eV. Here k is in the reciprocal axes of the conventional cell."], "on_the_method": {"known_error": "On compounds with a large volume per atom in our tests, it missed measured formation enthalpies by 0.06 eV per atom and volumes by 1.7% on average. Its competing phases and elements may have used any of our builds. Put on one zero, their energies agreed within 0.13 meV per atom in nine of ten, but about one magnetic run in fifty ended in another state."}}, "run_times": {"relaxation_and_ground_state": ["The learned potential PET-MAD, first guess at the structure, which DFT may not use (10 atoms): 14 s on 4 vCPUs (AMD EPYC).", "r²SCAN+rVV10 single point (10 atoms, 3×3×3 k-mesh, spin-polarised): 19 s on 4 vCPUs (Intel Xeon).", "r²SCAN+rVV10 relaxation (10 atoms, 3×3×3 k-mesh, 6 steps): 22 s on 4 vCPUs (Intel Xeon).", "r²SCAN+rVV10 relaxation (10 atoms, 5×5×5 k-mesh, 2 steps): 15 s on 16 vCPUs (Intel Xeon).", "r²SCAN+rVV10 single point with band energies, 2 runs (10 atoms, 3×3×3 k-mesh): 10 s (bands at 41 k-points) and 12 s (bands at 43 k-points) on 16 vCPUs (Intel Xeon).", "Together these used 14 vCPU-minutes."]}}